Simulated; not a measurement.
{"formula": "Cu2CdSiS4", "space_group": "Pmn2_1", "property": "relaxed structure and ground state", "method": {"name": "B3LYP", "program": "dft", "in_general": "The crystal is relaxed with density functional theory in a plane-wave PAW code, using B3LYP, a hybrid functional that was fitted to molecules, with a fifth of exact exchange, with spin. DFT starts from a learned potential's guess (PET-MAD or PET-OMat) where that lies near the starting structure, and from the starting structure too where the guess goes far. A few collinear magnetic orders are tried wherever a moment survives, and the relaxation keeps the starting symmetry unless such an order lowers it. All this is at 0 K, for perfectly ordered crystals, without zero-point energy, spin–orbit coupling, a Hubbard U or long-range dispersion forces. Here r²SCAN relaxes each crystal first and searches its magnetic orders. B3LYP then relaxes it again on a coarser k-mesh, and its energy is corrected to the usual mesh by the change that r²SCAN shows between the two. In HSE06, where we tested it, that leaves an error of about 2 meV per atom in an insulator, and up to 20 in a metal. Where both functionals give a crystal no moments and a gap of over 0.15 eV, and r²SCAN shows that the coarser mesh displaces its structure, that is corrected in the same way."}, "structure": {"cell": {"a": 7.753, "b": 6.629, "c": 6.365}, "sites": [["Cu", "4b", 0.2484, 0.1746, 0], ["Cd", "2a", 0, 0.3486, 0.4959], ["Si", "2a", 0, 0.68, 0.9941], ["S", "2a", 0, 0.3669, 0.9012], ["S", "2a", 0, 0.7025, 0.3323], ["S", "4b", 0.2223, 0.8361, 0.871]], "relaxed_in": "B3LYP", "starting_structure": "a calculated one from the Materials Project", "before_relaxation": {"space_group": "Pmn2_1", "cell": {"a": 7.661, "b": 6.495, "c": 6.284}, "sites": [["Cu", "4b", 0.2482, 0.1756, 0], ["Cd", "2a", 0, 0.349, 0.497], ["Si", "2a", 0, 0.6812, 0.993], ["S", "2a", 0, 0.3594, 0.9047], ["S", "2a", 0, 0.7099, 0.3356], ["S", "4b", 0.2239, 0.8411, 0.8655]]}}, "values": {"volume_Å3_per_atom": 20.44, "density_g_per_cm3": 4.02, "formation_energy_eV_per_atom": -0.673, "band_gap_eV": 2.45, "least_direct_gap_eV": 2.45, "magnetic_order": "none"}, "notes_on_the_results": {"notes": ["Relaxed Cu₂CdSiS₄: space group Pmn2_1, 16 atoms in the primitive cell, 20.44 Å³ per atom, 4.02 g/cm³", "Neighbours: Cu has 4 S (2 at 2.37, 1 at 2.39 and 1 at 2.40 Å) [CuS₄ tetrahedron, angles 104 to 112°]. Cd has 4 S (1 at 2.57, 1 at 2.58 and 2 at 2.60 Å) [CdS₄ tetrahedron]. Si has 4 S at 2.16 Å [SiS₄ tetrahedron]. S1 has 1 Si at 2.16 Å, 2 Cu at 2.39 Å and 1 Cd at 2.58 Å. S2 has 1 Si at 2.16 Å, 2 Cu at 2.37 Å and 1 Cd at 2.57 Å. S3 has 1 Si at 2.16 Å, 2 Cu at 2.37 and 2.40 Å and 1 Cd at 2.60 Å. The shortest Cu–Cd distance is 3.71 Å, Cu–Si 3.80 Å, Cu–Cu 3.85 Å and Cd–Si 3.86 Å.", "Formation energy: −0.673 eV per atom, from fcc Cu (space group Fm-3m), hcp Cd (space group P6_3/mmc), Si (space group Fd-3m) and orthorhombic S₈ (space group Fddd).", "Magnetism: no moments.", "r²SCAN had relaxed the crystal to 19.11 Å³ per atom.", "Band gap (B3LYP): 2.45 eV, direct, at Γ. On this structure r²SCAN's gap is 1.21 eV, and direct."]}, "run_times": {"this_calculation": ["r²SCAN single point, 4 runs (16 atoms): from 18 s (3×3×3 k-mesh) to 49 s (120 k-points) on 4 vCPUs, summing to 2.6 min.", "r²SCAN relaxation (16 atoms, 36 k-points, 5 steps): 17 s on 4 vCPUs (AMD EPYC).", "B3LYP relaxation (16 atoms, 3×3×3 k-mesh, 6 steps): 77 s on 16 vCPUs (AMD EPYC).", "r²SCAN single point with band energies (16 atoms, 36 k-points, bands at 55 k-points): 13 s on 16 vCPUs (Intel Xeon).", "r²SCAN single point with band energies (16 atoms, 36 k-points, bands at 4 k-points): 12 s on 4 vCPUs (AMD EPYC).", "B3LYP single point (16 atoms, 54 k-points): 44 s on 16 vCPUs (Intel Xeon).", "Together these used 48 vCPU-minutes."]}}